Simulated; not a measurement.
{"title": "On CdF₂(111), one Cd atom takes 2 NH₃", "sort": "ligand addition", "process": "A model of a step in thermal atomic layer etching. Materials and reagents are varied systematically, so this pair needn't be a known or workable etch.", "surface": "CdF₂(111). The reacting atom is one of the top Cd atoms, chosen for its low coordination. It starts with 7 F as neighbours, of which no F is terminal.", "notation": "Each energy is that of its equation's right side less the left, so it's negative where energy is released. What isn't in square brackets is a gas.", "series": [{"series": "On fluorides and fluorinated surfaces, a metal atom takes 2 NH₃", "what_changes": "the surface", "here": "CdF₂(111)"}, {"series": "On the (111) face of a fluorite difluoride, a metal atom takes 2 NH₃", "what_changes": "the compound", "here": "CdF₂"}, {"series": "On CdF₂(111), one Cd atom takes 2 of a neutral base", "what_changes": "the ligand", "here": "NH₃"}, {"series": "On CdF₂(111), one Cd atom takes one NH₃ after another", "what_changes": "their number", "here": 2}], "method": {"slab": "The slab was cut from the crystal, at r²SCAN+rVV10's lattice, as a stoichiometric and nonpolar one whose ending the learned potential PET-MAD chose. Both its sides were relaxed in r²SCAN+rVV10 before its lowest atoms were held. For this record DFT relaxed all but the 24 held atoms of the slab's 108 (Cd₃₆F₇₂), in a periodic cell of 13.14 by 13.14 Å at 60° (1.50 nm²) that is 27.5 Å high.", "dft": "Plane-wave PAW DFT in our DFT code, with a cutoff of 570 eV (around which the plane waves fade out), the Γ point alone, Gaussian smearing of 0.02 eV and a dipole correction. Each gas is one molecule in a box, at the same cutoff. Structures were converged on r²SCAN+rVV10's own forces, to 0.03 eV/Å unless a doubt says otherwise, by our optimiser, in which a learned potential only chooses the next point. Each energy is then a single point with a search for lower electronic states, magnetic ones included. The values in HSE06-D3(BJ), rev-vdW-DF2, RPBE and ωB97M-V are such single points on r²SCAN+rVV10's structures, and not those methods' own minima or saddles. RPBE has no dispersion term, so can put a state that dispersion binds, as it does a large adsorbed molecule, far too high.", "search": "Each changed surface was searched with the potential PET-MAD-S 1.6, learned from r²SCAN without spin, with D3(BJ) added, in 144 to 480 relaxations from random starts, short hot dynamics, ligands placed anew and hops of anions. Only forms in which every ligand is whole and bonded to the reacting atom, and no other metal atom has moved by over 1.6 Å, were counted. Those counts include a deeper search, from new starts and with more moves of anions, for the surface without its Cd atom and 2 F. The vacancy was also searched without the limit on moves, which gained 0.1 eV at most. Molecules' shapes and spins were searched with the learned potential OrbMol-v2. DFT relaxed the lowest one or few of each, and its own lowest is given. A lower form may exist.", "crystal": "The bulk crystal is CdF₂ in the space group Fm-3m, relaxed in r²SCAN+rVV10, with a 7×7×7 mesh of k-points."}, "known_errors": ["This sort of step hasn't been checked against measurements on surfaces.", "A search with twice the effort and another seed led DFT to a form of one of the changed surfaces over 0.1 eV lower in 11 of 46 repeated cases (by up to 1.33 eV). Those repeats were made without any deeper search. On halides, slabs with 1.5 to 2.1 times the atoms changed 12 cases' energies by 0.076 eV on average (2.1% of their mean size), and by at most 0.22. VASP, on the same structures and where it found the same total moments, changed 26 cases' energies by 0.035 eV on average (1.3% of their mean size), and by at most 0.18. A finer k-mesh changed 24 cases' energies by 0.007 eV on average (0.2% of their mean size), and by at most 0.08.", "With two or more ligands on the atom, one search alone can miss a far lower form. ", "Molecules and crystals passed our check of the changes between like cases, against measured or tabulated enthalpies, which include the vibrations that these energies lack. r²SCAN+rVV10's mean errors, with their shares of the enthalpies' mean size, were 0.17 eV (5%) for 19 sublimations of halides, 0.10 eV (9%) for 13 gaseous dimers and adducts, 0.31 eV (33%) for 9 gas reactions that each exchange two to four F for Cl (half of it from InF₃ alone) and 0.33 eV (35%) for 4 reactions that form gaseous acetylacetonates. In the first two groups its values mostly lie above the enthalpies. On r²SCAN+rVV10's structures the four shares were 4, 8, 50 and 52% in HSE06-D3(BJ); 11, 10, 39 and 46% in rev-vdW-DF2; 43, 42, 41 and 53% in RPBE; 4, 5, 35 and 24% in ωB97M-V.", "Energies are electronic ones, extrapolated to no smearing, with no zero-point, thermal or entropy terms and no spin–orbit coupling. They hold for this slab and coverage, and the slab's size wasn't varied for this case.", "These are differences between minima. No barrier was calculated, nor any decomposition of the ligands, and each gas is the one written molecule, though some would condense or form larger ones."], "values": [{"quantity": "energy for the atom to leave as its plain halide", "definition": "[the starting surface] → [the surface without its Cd atom and 2 F] + CdF₂", "eV": {"r²SCAN+rVV10": 4.79, "HSE06-D3(BJ)": 4.23, "rev-vdW-DF2": 3.79, "RPBE": 2.42, "ωB97M-V": 4.73}, "agreement": "The 4 methods with dispersion agree on the sign, and span 1.00 eV, or 21% of r²SCAN+rVV10's value. RPBE, without dispersion, has the same sign as r²SCAN+rVV10."}, {"quantity": "energy of the whole removal from this site", "definition": "[the starting surface] + 2 NH₃ → [the surface without its Cd atom and 2 F] + CdF₂(NH₃)₂", "eV": {"r²SCAN+rVV10": 3.16, "HSE06-D3(BJ)": 2.71, "rev-vdW-DF2": 2.41, "RPBE": 1.42, "ωB97M-V": 3.16}, "agreement": "The 4 methods with dispersion agree on the sign, and span 0.75 eV, or 24% of r²SCAN+rVV10's value. RPBE, without dispersion, has the same sign as r²SCAN+rVV10."}, {"quantity": "energy of the whole removal from the bulk crystal", "definition": "[one Cd atom's share of the bulk crystal] + 2 NH₃ → CdF₂(NH₃)₂", "eV": {"r²SCAN+rVV10": 1.69, "HSE06-D3(BJ)": 1.45, "rev-vdW-DF2": 1.16, "RPBE": 0.51, "ωB97M-V": 1.64}, "agreement": "The 4 methods with dispersion agree on the sign, and span 0.53 eV, or 31% of r²SCAN+rVV10's value. RPBE, without dispersion, has the same sign as r²SCAN+rVV10."}], "notes": ["DFT gave no minimum for the Cd atom with 2 NH₃ on it. As it relaxed the proposed forms, a ligand was no longer bonded to the reacting atom. So the values that need it aren't given."], "states": {"about": "All of these are r²SCAN+rVV10's, unless a key names another method. An atom's number is its place in the cell, and a bonded neighbour is any atom within about 1.3 times the sum of the covalent radii. A slab's gap and edges are those of the whole thin slab at its k-points, surface states and underside included, so they aren't the material's own. Where a molecule has no bound empty level, its LUMO is a state of its box. The dipole is the whole cell's, and is positive where its positive end is on top. Numbers differ from state to state. Positions are those of the reacting atom, its ligands and their bonded neighbours, or of the atoms around a vacancy, with the vacuum along +z.", "each": [{"state": "the starting surface", "formula": "Cd₃₆F₇₂", "bonded_neighbours_Å": {"Cd30": "F82 2.32, F85 2.32, F83 2.33, F94 2.33, F49 2.33, F80 2.33, F92 2.33"}, "bonds_that_tie_it_to_the_surface_Å": {"Cd30": [2.32, 2.32, 2.33, 2.33, 2.33, 2.33, 2.33]}, "bader_charges_e": {"Cd30": 1.53}, "gap_eV": {"r²SCAN+rVV10": 3.99, "HSE06-D3(BJ)": 5.39}, "band_edges_from_the_vacuum_eV": {"r²SCAN+rVV10": {"highest_filled": -8.62, "lowest_empty": -4.63}, "HSE06-D3(BJ)": {"highest_filled": -9.58, "lowest_empty": -4.19}}, "dipole_e_Å": 0.01, "positions_Å": "Cd30 3.29 5.69 13.00; F49 1.09 5.69 12.21; F80 3.29 5.69 10.67; F82 4.38 3.79 12.22; F83 4.38 7.59 12.22; F85 2.19 7.59 13.78; F92 2.18 3.79 13.78; F94 5.47 5.69 13.78"}, {"state": "the surface with 1 NH₃ on its Cd atom", "formula": "Cd₃₆NH₃F₇₂", "other_starts_relaxed_by_dft_lie_higher_by_eV": [0.0, 0.0, 0.0], "bonded_neighbours_Å": {"Cd30": "N109 2.24, F83 2.29, F49 2.29, F82 2.29, F80 2.34"}, "bonds_that_tie_it_to_the_surface_Å": {"Cd30": [2.29, 2.29, 2.29, 2.34]}, "ligands'_bonds_to_metal_atoms_Å": ["NH₃: N109–Cd30 2.24"], "rise_from_its_starting_place_Å": 0.06, "bader_charges_e": {"Cd30": 1.46, "N109": -1.1, "sum over the ligands": 0.17}, "gap_eV": {"r²SCAN+rVV10": 3.61, "HSE06-D3(BJ)": 4.89}, "dipole_e_Å": 0.4}, {"state": "NH₃", "formula": "NH₃", "bader_charges_e": {"N1": -1.05}}, {"state": "the surface without its Cd atom and 2 F", "formula": "Cd₃₅F₇₀", "other_starts_relaxed_by_dft_lie_higher_by_eV": [0.18, 0.27], "bonded_neighbours_Å": {"F79": "Cd29 2.22, Cd6 2.25, Cd28 2.25", "F82": "Cd30 2.22, Cd7 2.22, Cd29 2.38", "F48": "Cd24 2.19, Cd23 2.25, Cd6 2.33", "F81": "Cd34 2.19, Cd32 2.25, Cd28 2.33", "F90": "Cd32 2.18, Cd23 2.18", "Cd23": "F90 2.18, F48 2.25, F88 2.33, F73 2.34, F49 2.37, F78 2.39", "Cd32": "F90 2.18, F81 2.25, F93 2.33, F83 2.34, F80 2.37, F78 2.39", "Cd7": "F82 2.22, F44 2.24, F71 2.24, F86 2.27, F45 2.28, F91 2.31"}, "gap_eV": {"r²SCAN+rVV10": 3.49, "HSE06-D3(BJ)": 4.94}, "dipole_e_Å": 0.08, "positions_Å": "Cd7 3.45 9.62 12.95; Cd23 0.04 3.79 13.03; Cd32 3.27 1.93 13.03; F48 0.89 5.75 12.31; F79 3.29 5.69 10.60; F81 4.53 3.65 12.31; F82 4.47 7.74 12.34; F90 1.91 3.31 14.03"}, {"state": "CdF₂(NH₃)₂", "formula": "CdN₂H₆F₂", "bonded_neighbours_Å": {"Cd1": "F3 2.03, F2 2.03, N8 2.37, N4 2.37"}, "bader_charges_e": {"Cd1": 1.32, "F2": -0.77, "F3": -0.77, "N4": -1.1, "N8": -1.11}, "homo_lumo_gap_eV": {"r²SCAN+rVV10": 5.3, "HSE06-D3(BJ)": 6.21}, "positions_Å": "Cd1 7.69 6.94 8.26; F2 8.57 6.38 6.52; F3 6.32 6.67 9.74; N4 9.07 7.00 10.19; H5 9.72 6.23 10.31; H6 8.25 6.83 10.77; H7 9.53 7.84 10.50; N8 7.51 8.93 6.99; H9 8.03 9.77 7.22; H10 6.58 9.21 6.71; H11 7.96 8.47 6.21"}, {"state": "CdF₂", "formula": "CdF₂", "bonded_neighbours_Å": {"Cd1": "F3 1.92, F2 1.92"}, "bader_charges_e": {"Cd1": 1.34, "F3": -0.67}}]}, "run_times": ["r²SCAN+rVV10 relaxation in our DFT code, with the learned potential PET-MAD choosing the steps, 13 runs (105 to 116 atoms): 30 to 1,025 s each on 16 vCPUs (AMD EPYC, Intel Xeon).", "r²SCAN+rVV10 single point in our DFT code, with a search for lower electronic states, 13 runs (105 to 116 atoms): 50 to 159 s each on 16 vCPUs (AMD EPYC, Intel Xeon, Intel Xeon Platinum 8488C).", "search for low forms with the learned potential PET-MAD and D3(BJ), 7 runs (105 to 116 atoms): 1,450 to 3,679 s each on 16 vCPUs (AMD EPYC, Intel Xeon).", "search for low forms with the learned potential PET-MAD and D3(BJ) (108 atoms): 2,340 s on 32 vCPUs (AMD EPYC).", "rev-vdW-DF2 single point in our DFT code, with a search for lower electronic states, 4 runs (105 to 112 atoms): 38 to 140 s each on 16 vCPUs (AMD EPYC, Intel Xeon).", "RPBE single point in our DFT code, with a search for lower electronic states, 4 runs (105 to 112 atoms): 29 to 41 s each on 16 vCPUs (AMD EPYC).", "HSE06-D3(BJ) single point in our DFT code, with a search for lower electronic states, 3 runs (105 to 108 atoms): 15 to 16 s each on one H200.", "ωB97M-V single point in our DFT code, with a search for lower electronic states, 3 runs (105 to 108 atoms): 32 to 40 s each on one H200.", "HSE06-D3(BJ) single point in our DFT code, with a search for lower electronic states (112 atoms): 16 s on one H100.", "ωB97M-V single point in our DFT code, with a search for lower electronic states (112 atoms): 42 s on one H100.", "search for a molecule's low forms with the learned potential OrbMol-v2, 3 runs (3 to 11 atoms): 15 to 31 s each on 8 vCPUs (AMD EPYC).", "r²SCAN+rVV10 relaxation of a molecule in our DFT code, with the learned potential OrbMol-v2 choosing the steps, 3 runs (3 to 11 atoms): 15 to 27 s each on 16 vCPUs (AMD EPYC).", "r²SCAN+rVV10 single point of a molecule in our DFT code, with a search for lower electronic states, 3 runs (3 to 11 atoms): 35 to 67 s each on 8 vCPUs (AMD EPYC).", "rev-vdW-DF2 single point of a molecule in our DFT code, with a search for lower electronic states, 3 runs (3 to 11 atoms): 21 to 49 s each on 8 vCPUs (AMD EPYC, Intel Xeon).", "RPBE single point of a molecule in our DFT code, with a search for lower electronic states, 3 runs (3 to 11 atoms): 9 to 27 s each on 8 vCPUs (AMD EPYC, Intel Xeon).", "HSE06-D3(BJ) single point of a molecule in our DFT code, with a search for lower electronic states, 2 runs (3 to 4 atoms): 23 to 26 s each on 8 vCPUs (AMD EPYC).", "ωB97M-V single point of a molecule in our DFT code, with a search for lower electronic states, 2 runs (3 to 4 atoms): 61 to 68 s each on 8 vCPUs (AMD EPYC).", "HSE06-D3(BJ) single point of a molecule in our DFT code, with a search for lower electronic states (11 atoms): 12 s on one H100.", "ωB97M-V single point of a molecule in our DFT code, with a search for lower electronic states (11 atoms): 18 s on one H100.", "r²SCAN+rVV10 single point of the bulk crystal in our DFT code, with a search for lower electronic states (3 atoms): 3 s on 16 vCPUs (AMD EPYC).", "rev-vdW-DF2 single point of the bulk crystal in our DFT code, with a search for lower electronic states (3 atoms): 5 s on 16 vCPUs (AMD EPYC).", "RPBE single point of the bulk crystal in our DFT code, with a search for lower electronic states (3 atoms): 4 s on 16 vCPUs (AMD EPYC).", "HSE06-D3(BJ) single point of the bulk crystal in our DFT code, with a search for lower electronic states (3 atoms): 40 s on 16 vCPUs (AMD EPYC).", "ωB97M-V single point of the bulk crystal in our DFT code, with a search for lower electronic states (3 atoms): 17 s on one H200."]}